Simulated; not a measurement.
{"step": "Mo(PhMe)* + O* → Mo* + cyclo[C(CH3)(O)CHCHCHCHCH]*", "abbreviations": {"PhMe": "toluene, C7H8"}, "face": "Mo(110)", "about": "Part of a network of reactions for the thermal atomic layer deposition of Mo on itself. The slab was cut from the crystal at rev-vdW-DF2's lattice (a = 3.149 Å), and is 6.7 Å thick, with its lowest 50% of atoms held. In rev-vdW-DF2's tests of this slab with Cl, CO and an adatom, a finer k-mesh than the energies' moved an energy of adsorption by up to 0.03 eV (1.5%), a wider cell (where the site was the same) by 0.02 eV (0.8%), and more held layers by 0.02 eV (0.9%), where the percentages are of those energies' mean size. ", "method": "Plane-wave PAW DFT in our DFT code. rev-vdW-DF2 made the structures and vibrations, from starts that learned potentials proposed, and r²SCAN+rVV10, optB88-vdW and RPBE are single points on those structures. optB88-vdW is close kin to rev-vdW-DF2, so their agreement shows little, and RPBE has no dispersion, so it binds large fragments too weakly. A star marks what is adsorbed. Each fragment is alone in its cell on a clean face, where a film that grows is crowded and rough. Energies are electronic, with no zero-point energy unless they say so. The slab is Mo64, with its lowest 32 atoms held, in a cell of 1.12 nm² by 25 Å, with a dipole correction. Its k-mesh is 2×2 shifted for structures and 3×3 for energies, which are extrapolated from a Gaussian smearing of 0.2 eV. Each energy had a search for lower electronic states. rev-vdW-DF2's also tested for a magnet, and the other methods have spin only where it found one. Reactants and products are each at their lowest found, and apart, from runs that aren't among those timed here.", "search": "The learned potential PET-MAD began 64 scans, and refined the lowest.", "known_errors": ["Against 9 binding energies of H, O and small molecules on Ru, Rh and Ir, derived from measurements, the mean absolute error was 0.33 eV (29% of the mean size) in rev-vdW-DF2, 0.49 (43%) in r²SCAN+rVV10, 0.33 (29%) in optB88-vdW and 0.29 (25%) in RPBE. In rev-vdW-DF2, all of them were too strong. RPBE's error is mostly that of NH₃ and two alkanes, which it binds too weakly or not at all. In rev-vdW-DF2, 7 differences between them of over 0.2 eV (0.61 on average) were 25% off, and 100% had the right sign. So rev-vdW-DF2 missed our pass mark (0.2 eV and 25%, with differences under 50% off and 85% right in sign). Trends between faces are barely tested. No measured case had a halogen, a precursor or a large ligand, or was on Mo or a compound.", "In all 26 whole reactions that were checked against tabulated enthalpies (of metal halides, carbonyls and RuO₄), all four methods put the way from the gaseous precursor to the film too far uphill, by a mean 1.6 to 1.9 eV a molecule (47% to 57% of the mean size). Their spread doesn't show this error, and how it's shared among the steps is unknown.", "A random 162 steps were searched again on PET-MAD alone, about three times as hard and from another seed. In rev-vdW-DF2 its top was over 0.1 eV lower (about 14% of a typical barrier) in 24, and that much higher in 11. Only 10 of the lower ones were converged saddles that lead to the products, and those were at most 0.5 eV lower.", "As a test of the program alone, VASP made r²SCAN+rVV10 single points on the same structures for 1099 steps of smaller fragments without spin. Its barriers differed from our DFT code's by a mean 0.004 eV (0.6% of their mean size), and by at most 0.03."], "outcome": "Its barrier is unknown, which doesn't show that the step is slow. The search with the potential found no path from these reactants to these products.", "reaction_energy_eV": {"rev-vdW-DF2": 1.76, "r²SCAN+rVV10": 1.86, "optB88-vdW": 1.74, "RPBE": 1.59, "range": "0.27 eV, 16% of their mean size (0.12 eV without RPBE)", "signs": "agree"}, "notes_on_the_results": {"doubts": ["Mo(PhMe)* has a ring that lies on the slab, and holds its Mo by only one carbon, so it's well on the way to splitting."]}, "run_times": ["a search for a fragment's poses with the learned potential PET-MAD (80 atoms): 524 s on 16 vCPUs (AMD EPYC).", "a search for a step's saddles with the learned potential PET-MAD (81 atoms): 2,026 s on 16 vCPUs (AMD EPYC)."]}